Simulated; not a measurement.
{"formula": "Sc2V3O8", "space_group": "P-1", "property": "surface energy and band edges", "of": {"face": "(0 1 -1)", "termination": "O, with O at 0.24 Å and ScV at 0.64 Å beneath it as cut"}, "method": {"name": "r²SCAN+U (U = 1 eV on V) on a slab, with HSE06 for the band edges that are marked so", "program": "dft", "known_error": "Magnets with a gap are untested, and on ten faces of other crystals ionisation energies were on average 0.8 eV too low in r²SCAN and 0.4 eV off in HSE06, and up to 1.7 and 1.1 too low. No slab in those tests had a U."}, "notes": ["The slab was started in the crystal's magnetic order, and no other was tried at the face.", "The band edges are the crystal's own, and leave out the face's states in the gap.", "The moments are sizes, for each element's outermost atoms, however deep those lie. Each is within a sphere whose radius is about 0.4 of its atom's shortest bond, so a change in that bond at the face changes the value by that alone.", "The cut breaks 7.0 Sc–O (2.09 Å) and 7.0 V–O (1.83 Å) bonds per nm², for the two new faces together.", "The slab is bare and stoichiometric. A learned potential (PET-OMat) chose its cut and starting positions, from which r²SCAN+U relaxed it, with its middle held. A reconstruction may have been missed.", "The remaining notes are on the crystal's structure and ground state.", "In our tests on oxides, the gap in r²SCAN with a U missed measured ones by 0.5 eV on average, and was about as often too wide as too narrow.", "r²SCAN+U can choose the wrong magnetic order, or give one to a crystal that really has none.", "With a U, an order of the d orbitals can distort a crystal far more than it really does."], "caution": "Some of these results are doubtful; see the notes after them.", "structure": {"cell": {"a": 4.982, "b": 5.752, "c": 6.01, "alpha": 118.34, "beta": 107.87, "gamma": 90.22}, "sites": [["Sc", "2i", 0.1648, 0.7304, 0.4632], ["V", "1a", 0, 0, 0], ["V", "2i", 0.4979, 0.7362, 0.0091], ["O", "2i", 0.0917, 0.1136, 0.7626], ["O", "2i", 0.0919, 0.6477, 0.7621], ["O", "2i", 0.4139, 0.6191, 0.2195], ["O", "2i", 0.4313, 0.1157, 0.2154]], "relaxed_in": "r²SCAN+U (U = 1 eV on V)", "starting_structure": "a calculated one from the Alexandria database", "slab": {"atoms": 130, "thickness_A": 24.8, "surface_cell": {"a": 6.03, "b": 9.92, "gamma": 72.7}}}, "values": {"surface_energy_J_per_m2": 1.26, "ionisation_energy_eV": 5.2, "electron_affinity_eV": 4.11, "ionisation_energy_hse06_eV": 5.83, "electron_affinity_hse06_eV": 3.81, "gap_at_face_eV": 0.62, "filled_surface_states_above_valence_top_eV": 0.47, "tensile_surface_stress_averaged_over_directions_N_per_m": 1.8, "outer_atoms_move_out_from_slab_middle_A": {"O": 0.03}, "moment_within_spheres_of_topmost_atoms_μB": {"V": {"least": 0.72, "greatest": 1.29}}, "their_moment_within_spheres_in_the_crystal_μB": {"V": 1.1}}, "ground_state": {"method": "r²SCAN+U", "program": "dft", "energy_above_hull_meV_per_atom": 9, "magnetic_order": "antiferromagnetic"}, "notes_on_the_results": {"notes": ["In HSE06 the crystal and the slab may have their open shells in different states, so its band edges are less sure.", "In the slab's middle, the orbitals that have a U started from the crystal's own filling. Near its faces they went on from a thinner slab's, which had started from that too. The free atoms were slightly shaken. Some or all of the outer V ions ended in another filling than the crystal's. The outer ions' other fillings weren't searched, and one may lie lower.", "The remaining notes are on the crystal's structure and ground state.", "The crystal's relaxation began in space group C2/m with 13 atoms in the primitive cell, and didn't keep that symmetry.", "Against the structure on which the magnetic orders were first compared, the lowest one's relaxation shifts atoms by up to 0.06 Å."]}, "run_times": {"this_property": ["The learned potential PET-OMat, first guess at the structure, which DFT may not use (26 atoms): 12 s on 4 vCPUs (AMD EPYC).", "The learned potential PET-OMat, screening and relaxations of candidate slabs, 4 runs: from 1.7 min (at most 96 atoms, 1 face) to 8.7 min (at most 200 atoms, 7 faces) on 16 vCPUs (AMD EPYC), summing to 18 min.", "r²SCAN+U relaxation in a fixed cell, 12 runs (spin-polarised): from 52 s (26 atoms, 45 k-points, 7 steps) to 14 min (130 atoms, 12 k-points, cell with vacuum, 9 steps) on 16 vCPUs (AMD EPYC), summing to 70 min.", "r²SCAN+U single point, 15 runs (spin-polarised): from 11 s (26 atoms, 60 k-points) to 8.5 min (130 atoms, 20 k-points, cell with vacuum) on 16 vCPUs (AMD EPYC), summing to 32 min.", "r²SCAN+U single point with band energies, 4 runs (spin-polarised): from 9 s (26 atoms, 30 k-points, bands at 1 k-point) to 12 min (130 atoms, 20 k-points, bands at 20 k-points, cell with vacuum) on 16 vCPUs (AMD EPYC), summing to 33 min.", "HSE06 single point with band energies (26 atoms, 30 k-points, bands at 3 k-points, spin-polarised): 76 s on 16 vCPUs (AMD EPYC).", "HSE06 single point, 3 runs (78 atoms, spin-polarised, cell with vacuum): from 2.2 h (6 k-points) to 4.1 h (9 k-points) on 32 vCPUs (AMD EPYC), summing to 8.7 h.", "HSE06 single point, with its SCF unconverged (78 atoms, 9 k-points, spin-polarised, cell with vacuum): 11 min on 32 vCPUs (AMD EPYC).", "Together these used 326 vCPU-hours.", "These runs were for 3 cuts of its faces together."]}}